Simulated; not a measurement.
{"material": "amorphous As₁₈Se₈₂", "nominal_atomic_percent": {"As": 18.0, "Se": 82.0}, "how_its_cells_were_made": "A learned potential (a NEP) cooled 6 melts of about 100 atoms (starting temperature 1200 K) at 0.7 K/ps, under 0.3 GPa, and another, PET-MAD, annealed them. VASP, in r²SCAN+rVV10 without spin, then relaxed each glass's atoms and volume at 0 K. The melts were cooled under a load, which was chosen to bring six trial glasses near their measured densities. So fast a quench leaves more disorder than a real glass has, and the composition may really crystallise or unmix.", "cell": "Number 4 of 6. One cell's values scatter about the glass's.", "atoms_in_the_cell": {"As": 18, "Se": 82}, "structure": {"method": "A learned potential's quench, last relaxed in r²SCAN+rVV10 by our DFT code.", "cubic_cell_side_angstrom": 14.456, "positions_angstrom": {"As": [[0.54, 2.05, 6.04], [7.23, 6.0, 9.72], [12.62, 13.08, 9.03], [2.77, 9.0, 13.19], [0.45, 1.33, 2.35], [10.19, 13.74, 0.4], [0.72, 5.44, 4.97], [11.43, 13.41, 5.33], [10.77, 2.41, 5.56], [8.58, 0.07, 7.69], [0.81, 4.0, 0.08], [6.0, 8.57, 11.75], [3.91, 6.34, 5.26], [9.64, 9.71, 0.54], [12.09, 10.03, 5.22], [2.49, 13.9, 12.52], [11.25, 0.76, 11.24], [11.42, 5.74, 3.93]], "Se": [[5.01, 2.05, 5.74], [3.34, 1.11, 10.99], [14.07, 13.78, 1.26], [4.98, 5.01, 3.54], [4.58, 12.88, 13.29], [2.62, 8.01, 2.63], [10.72, 4.73, 0.66], [0.99, 6.33, 2.69], [4.78, 9.04, 0.08], [0.95, 3.46, 9.45], [6.68, 13.44, 3.76], [3.94, 5.19, 11.54], [7.49, 7.53, 4.73], [7.56, 10.45, 11.9], [1.57, 12.34, 10.9], [4.2, 3.27, 7.71], [5.46, 8.23, 5.58], [2.53, 6.66, 10.37], [10.34, 5.1, 7.61], [4.99, 6.67, 0.54], [5.35, 0.5, 2.26], [2.44, 10.25, 5.59], [13.99, 3.7, 7.53], [7.98, 5.38, 7.48], [14.27, 2.52, 13.05], [7.65, 10.78, 6.72], [3.95, 9.71, 11.18], [6.21, 13.9, 11.93], [12.4, 0.02, 14.17], [1.93, 10.95, 14.4], [12.61, 10.42, 11.0], [1.63, 10.03, 3.37], [9.2, 0.96, 1.85], [8.16, 1.65, 9.45], [10.83, 9.1, 11.58], [0.04, 8.91, 11.09], [8.57, 1.39, 5.63], [10.36, 2.41, 9.66], [5.54, 11.5, 3.83], [13.42, 7.0, 13.96], [13.45, 0.5, 10.32], [4.89, 5.45, 7.3], [11.11, 6.61, 13.74], [3.5, 13.71, 1.87], [5.33, 1.6, 12.13], [8.66, 7.6, 1.22], [2.17, 2.23, 0.87], [9.31, 9.54, 7.77], [14.06, 10.61, 14.21], [2.15, 1.08, 7.59], [11.41, 10.6, 7.44], [8.14, 2.16, 0.13], [6.93, 8.44, 2.56], [12.55, 3.5, 11.92], [6.42, 3.62, 4.78], [13.28, 4.2, 4.08], [3.83, 12.12, 5.48], [11.88, 0.89, 3.95], [6.59, 8.3, 9.38], [11.18, 12.3, 2.05], [0.82, 9.13, 8.91], [2.82, 12.3, 8.91], [10.83, 7.37, 9.86], [13.57, 8.76, 1.09], [6.69, 11.9, 8.6], [7.73, 10.98, 14.17], [9.83, 3.98, 3.92], [0.48, 5.46, 10.55], [13.39, 12.03, 4.91], [3.3, 5.58, 13.81], [6.23, 13.96, 7.57], [11.17, 6.71, 6.14], [14.06, 8.53, 5.66], [13.78, 7.62, 7.78], [1.34, 13.27, 7.39], [9.28, 6.03, 10.97], [10.52, 13.09, 10.22], [10.07, 3.07, 13.53], [12.28, 0.2, 7.22], [9.34, 10.91, 2.58], [2.05, 3.44, 4.75], [1.88, 14.27, 3.58]]}}, "density": {"method": "The volume that VASP's r²SCAN+rVV10 gave after the learned potential's quench.", "known_error": "It was about 4% under the measured density in 32 chalcogenide glasses and films.", "g_per_cm3": 4.3}, "thermal_conductivity": {"method": "Calculated by the harmonic theory of Allen and Feldman, in r²SCAN+rVV10 without spin, by our plane-wave PAW DFT code. That relaxed the cell's atoms again at its volume, to 0.003 eV/Å, and found its force constants by perturbation theory, at 300 eV and Γ. They were interpolated to 4×4×4 wavevectors. The long-ranged forces of the Born charges are left out in this cell, where the filled and empty levels at that k-point, which may be a defect's, lie within 0.5 eV, and the levels there are smeared by 0.05 eV. A mode's diffusivity sums its couplings to the others by the heat flux, and we gave that sum's delta function a Gaussian's standard deviation of 0.35 meV, which is four spacings of the lower half of the modes. The modes have Bose–Einstein statistics, and the structure is frozen at every temperature. Anharmonicity, the long free paths of sound waves, any electrons' heat and a film's interfaces are left out.", "known_error": "It usually reads low, and it failed its check on changes. For about 35 chalcogenide glasses and films at room temperature, it gave a median of about 0.75 of the measured value, and 0.6 to 1.15 for eight in ten. Most bulk selenides read about 0.7, as did Ge₂Sb₂Te₅, the best-measured film, while one laboratory's films and two Te-rich glasses mostly read high. It followed the changes among bulk Ge–Ga–Se glasses, but among like tellurides it did worse than assuming none. Other temperatures are unchecked, and many such glasses soften or crystallise below 600 K.", "at_300_k_w_per_m_k": 0.135, "along_x_y_and_z_at_300_k_w_per_m_k": [0.136, 0.144, 0.125], "by_temperature_w_per_m_k": {"100 K": 0.125, "150 K": 0.131, "200 K": 0.133, "250 K": 0.134, "300 K": 0.135, "400 K": 0.136, "500 K": 0.136, "600 K": 0.136}}, "run_times": ["r²SCAN+rVV10 relaxation, perturbation theory and Allen–Feldman sums in our DFT code (100 atoms): 1,003 s on 16 vCPUs (AMD EPYC)."]}